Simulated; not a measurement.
{"formula": "YAuZn2Al", "space_group": "Imm2", "property": "optical response and colour of a metal", "method": {"name": "r²SCAN", "program": "dft", "known_error": "In our tests on 21 metals, its reflectance near 633 nm missed the measured one by 4 percentage points in the median, but by 19 to 28 in copper, TiN and AuAl₂, and in an earlier test by 38 in VN."}, "notes": ["The spectrum is that of independent particles, without local fields or spin–orbit coupling. The free electrons' damping isn't calculated, but taken as 0.1 eV. The transitions between bands are smeared by 0.1 eV, and their lifetimes, which would smooth peaks and dips, are left out.", "A reflectance is a flat surface's at normal incidence, and the colour is that of its mirror reflection in daylight. They and ε are means over polarisations. The film is free-standing and has that mean ε, and the sunlight is AM1.5G. The sphere is far smaller than the wavelength, and a value for a range is a mean over photon energy. The dip is the lowest clear local minimum from 390 to 750 nm, and its place is only rough.", "r²SCAN puts the filled d bands of Au too high, so any transitions from them begin too low, in a true metal by some tenths of an eV.", "The lowest plasmon is taken as the first energy at which ε₁ rises through zero with an ε₂ under 2, or under 5 if that zero is sharp. The strongest peak of energy loss can lie far higher. Over 8 eV ε₁ often grazes zero, so the plasmon can be many eV wide, and another zero could have counted. Its energy hasn't been tested against measurement."], "values": {"unscreened_plasma_energy_of_free_electrons_eV": 6.02, "least_unscreened_plasma_energy_over_polarisations_eV": 5.62, "polarisation_of_plasmon_and_onset": "along a", "lowest_plasmon_eV": 13.15, "interband_onset_eV": null, "reflectance_percent": {"450 nm": 48, "550 nm": 50, "633 nm": 59, "650 nm": 61}, "permittivity_at_633_nm": {"ε1": -6.4, "ε2": 11}, "dip_in_reflectance": {"wavelength_nm": 410, "reflectance_percent": 44}, "interband_ε2": {"0.5 eV": 47, "0.75 eV": 35, "1 eV": 34, "1.25 eV": 23, "1.5 eV": 16, "2 eV": 11, "3 eV": 11, "5 eV": 6.5}, "plasmonic_quality_−ε1/ε2_at_633_nm": 0.56, "colour_CIELAB": {"L*": 77, "a*": 3, "b*": 4, "C*": 5}, "sunlight_absorbed_by_an_opaque_piece_percent": 35, "daylight_through_a_10_nm_film_percent": 34, "width_of_hyperbolic_range_eV": 0.0, "absorption_of_a_small_sphere_in_water_um2_per_um3": {"400 to 700 nm": 21, "700 to 1350 nm": 4.9}, "mean_interband_ε2_from_800_to_2500_nm": 30}, "structure": {"cell": {"a": 4.087, "b": 4.087, "c": 11.209}, "sites": [["Y", "2a", 0, 0, 0], ["Au", "2a", 0, 0, 0.3846], ["Zn", "2a", 0, 0, 0.6089], ["Zn", "2b", 0, 0.5, 0.2373], ["Al", "2b", 0, 0.5, 0.7454]], "relaxed_in": "r²SCAN", "starting_structure": "a calculated one from the Alexandria database"}, "ground_state": {"method": "r²SCAN", "program": "dft", "energy_above_hull_meV_per_atom": 39, "magnetic_order": "none"}, "notes_on_the_results": {"notes": ["The free electrons' plasma energy is 6.02 eV (6.3 along a, 6.1 along b and 5.6 along c). The plasmon is given for light polarised along a, where the crystal conducts best. That polarisation's ε₁ first rises through zero at 2.96 eV, but with an ε₂ of 11 that is too damped to count as a plasmon. The lowest zero that is sharp, or has little loss, is the plasmon at 13.15 eV.", "For light polarised along a, the ε₂ of the transitions between bands is already over 1 at 0.3 eV, the lowest energy that is looked at, so no onset is given. A clear window, in which it stays under 1 just above the plasmon, is looked for only where the plasmon lies under 5 eV.", "At 633 nm, depending on the polarisation, it reflects 62% along a, 61% along b and 53% along c, a contrast of 9 points.", "The absorption of a small sphere of it in water has no strong, clear peak between 0.5 and 5 eV, but rises to 82 μm² per μm³ by 5 eV. The sphere's plasmon needs ε₁ near −3.5 and a small ε₂.", "From 2.11 eV to 2.40 eV, ε₁ is negative for one polarisation and positive for another, and that is the widest of several such stretches. But to count as hyperbolic it has to be larger in size than ε₂ in both, and no such range is 0.05 eV wide. Within that stretch it comes nearest at 2.20 eV, where ε is −3.9 + 11i along a, −3.7 + 11i along b and 1.7 + 14i along c."]}, "run_times": {"this_property": ["r²SCAN single point with independent-particle optics (5 atoms, 768 k-points, 384-point k-mesh for the optics, 63 bands, k·p interpolation between the k-points): 45 s on 4 vCPUs (AMD EPYC)."]}}